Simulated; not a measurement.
{"formula": "LaPtSi2", "space_group": "Cmcm", "property": "surface energy and work function", "of": {"face": "(0 1 0)", "terminations": ["half a plane of La, with Si at 1.17 Å beneath it as cut", "half a plane of La, with Pt at 1.27 Å beneath it as cut"]}, "method": {"name": "r²SCAN on a slab", "program": "dft", "known_error": "In our r²SCAN tests, work functions were 0.2 eV too low on average and up to 0.7 (37 faces of 16 crystals), and five elements' mean surface energies within 21% of measurement; compounds' are untested."}, "notes": ["The surface stress is rough: in our test on one face of a metal, it went from 0.8 to 1.9 N/m with the mesh and the thickness.", "The cut leaves half of one plane on each side, and a face that ends in a whole plane can have very different values.", "The cut breaks 26.8 La–Si (3.23 to 3.28 Å), 10.7 La–Pt (3.31 Å) and 5.4 Pt–Si (2.44 Å) bonds per nm², for the two new faces together.", "The slab's two sides differ, so its energy and stress are their means, and any pair of numbers is in the order of the terminations.", "The slab is bare and stoichiometric. A learned potential (PET-OMat) chose its cut and starting positions, from which r²SCAN relaxed it, with its middle held. A reconstruction may have been missed, and no other thickness was tried.", "The values leave out spin–orbit coupling."], "values": {"mean_surface_energy_J_per_m2": 1.59, "work_function_eV": [2.4, 1.85], "mean_tensile_surface_stress_averaged_over_directions_N_per_m": 1.3, "outer_atoms_move_out_from_slab_middle_A": [{"La": -0.22}, {"La": -0.28}]}, "structure": {"cell": {"a": 4.366, "b": 16.894, "c": 4.272}, "sites": [["La", "4c", 0, 0.1057, 0.25], ["Pt", "4c", 0, 0.3192, 0.25], ["Si", "4c", 0, 0.4636, 0.25], ["Si", "4c", 0, 0.751, 0.25]], "relaxed_in": "r²SCAN", "starting_structure": "a calculated one from the Materials Project", "slab": {"atoms": 32, "thickness_A": 16.9, "surface_cell": {"a": 6.11, "b": 6.11, "gamma": 88.8}}}, "ground_state": {"method": "r²SCAN", "program": "dft", "energy_above_hull_meV_per_atom": 0, "magnetic_order": "none"}, "notes_on_the_results": {"notes": ["Another cut of this face gives 1.71 J/m², as the mean of its two sides."]}, "run_times": {"this_property": ["The learned potential PET-OMat, first guess at the structure, which DFT may not use (8 atoms): 13 s on 4 vCPUs (Intel Xeon).", "The learned potential PET-OMat, screening and relaxations of candidate slabs, 4 runs (at most 112 atoms): from 21 s (1 face) to 2.1 min (13 faces) on 16 vCPUs (AMD EPYC), summing to 3.5 min.", "r²SCAN relaxation in a fixed cell, 4 runs (cell with vacuum): from 21 s (16 atoms, 81 k-points, 5 steps) to 45 s (24 atoms, 45 k-points, 5 steps) on 16 vCPUs (AMD EPYC), summing to 2.1 min.", "r²SCAN single point, 8 runs: from 18 s (8 atoms, 1,352 k-points) to 34 s (32 atoms, 81 k-points, cell with vacuum) on 16 vCPUs (AMD EPYC), summing to 3.4 min.", "Together these used 2.4 vCPU-hours.", "These runs were for 4 cuts of its faces together."]}}